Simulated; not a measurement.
{"formula": "CsAu", "space_group": "Pm-3m", "property": "relaxed structure and ground state", "method": {"name": "optB88-vdW", "program": "VASP 6.6.1", "in_general": "The crystal is relaxed with density functional theory in VASP, a plane-wave PAW code, using optB88-vdW, a nonlocal van der Waals functional, with spin. DFT starts from a learned potential's guess (PET-MAD or PET-OMat) where that lies near the starting structure, and from the starting structure too where the guess goes far. A few collinear magnetic orders are tried wherever a moment survives, and the relaxation keeps the starting symmetry unless such an order lowers it. All this is at 0 K, for perfectly ordered crystals, without zero-point energy, spin–orbit coupling or a Hubbard U. VASP gives the energies, forces and stresses, and our own optimiser moves the atoms and the cell, with the stress corrected for the finite cutoff."}, "structure": {"cell": {"a": 4.256}, "sites": [["Cs", "1a", 0, 0, 0], ["Au", "1b", 0.5, 0.5, 0.5]], "relaxed_in": "optB88-vdW", "starting_structure": "a measured one from the Crystallography Open Database", "before_relaxation": {"space_group": "Pm-3m", "cell": {"a": 4.258}, "sites": [["Cs", "1a", 0, 0, 0], ["Au", "1b", 0.5, 0.5, 0.5]]}}, "values": {"volume_Å3_per_atom": 38.53, "density_g_per_cm3": 7.11, "formation_energy_eV_per_atom": -0.492, "band_gap_eV": 1.1, "least_direct_gap_eV": 1.69, "magnetic_order": "none"}, "measured": ["Measured at 293 K: a = 4.258 Å (Zachwieja, Zeitschrift für anorganische und allgemeine Chemie 619, 1095, 1993; COD 1517937). The relaxed volume is 0.1% smaller."], "notes_on_the_results": {"notes": ["Relaxed CsAu: space group Pm-3m, 2 atoms in the primitive cell, 38.53 Å³ per atom, 7.11 g/cm³", "Neighbours: Cs has 8 Au at 3.69 Å and 6 Cs at 4.26 Å. Au has 8 Cs at 3.69 Å [cube].", "Formation energy: −0.492 eV per atom, from bcc Cs (space group Im-3m) and fcc Au (space group Fm-3m).", "Magnetism: no moments survive from a start with parallel spins.", "Band gap (optB88-vdW): 1.10 eV, indirect, from R to X. The least direct gap is 1.69 eV, at R."]}, "run_times": {"this_calculation": ["VASP, optB88-vdW single point (2 atoms, 54 k-points, spin-polarised, light settings): 16 s on 16 vCPUs (Intel Xeon).", "The learned potential PET-OMat, finite-difference Hessian to precondition DFT's relaxation, 2 runs (2 atoms): 8 to 10 s each on 4 vCPUs (AMD EPYC).", "VASP, optB88-vdW relaxation, 2 runs (2 atoms, 3 steps): 36 s (54 k-points) and 53 s (256 k-points) on 16 vCPUs.", "VASP, optB88-vdW single point with band energies (2 atoms, 108 k-points, bands at 53 k-points): 23 s on 16 vCPUs (Intel Xeon).", "Together these used 35 vCPU-minutes."]}}